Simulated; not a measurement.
{"formula": "CaY2ZrN4", "space_group": "P2/m", "property": "lattice thermal conductivity", "of": {"temperature_K": 300}, "method": {"name": "harmonic phonons by finite displacements in r²SCAN", "program": "Our DFT code for the forces and phonopy 4.13 for the interpolation, with our own scripts for the force constants and sums", "known_error": "In our tests of r²SCAN, 11 of 136 crystals with a measured structure had an imaginary mode, and in 7 crystals whose lowest mode was at 20i to 73i cm⁻¹, VASP's lay within 9 cm⁻¹ of it."}, "notes": ["The electrons are smeared by 0.15 eV, which weakens any anomaly that comes from the Fermi surface.", "In a metal an imaginary mode can depend on the functional: in our test on a compound without moments, one of about 70i cm⁻¹ in r²SCAN was a real 75 in PBEsol.", "The k-points can move a metal's low modes far: in our tests a denser mesh raised one by half in one metal, and made a large imaginary one real in another.", "Wavevectors q are in the reciprocal axes of the conventional cell."], "caution": "Some of these results are doubtful; see the notes after them.", "structure": {"cell": {"a": 5.851, "b": 3.401, "c": 5.904, "beta": 108.98}, "sites": [["Ca", "1a", 0, 0, 0], ["Y", "1e", 0.5, 0.5, 0], ["Y", "1g", 0.5, 0, 0.5], ["Zr", "1f", 0, 0.5, 0.5], ["N", "2m", 0.2393, 0, 0.734], ["N", "2n", 0.2465, 0.5, 0.2709]], "relaxed_in": "r²SCAN", "starting_structure": "a calculated one from the Alexandria database"}, "values": {"conductivity_W_per_m_K": null}, "ground_state": {"method": "r²SCAN", "program": "our DFT code", "energy_above_hull_meV_per_atom": 80, "magnetic_order": "none"}, "notes_on_the_results": {"notes": ["No conductivity was calculated, since the Boltzmann equation needs every phonon to be real.", "The imaginary modes weren't calculated again with more k-points, although too few can make one where the bands are steep.", "There are imaginary modes at 5 of the 8 wavevectors that were calculated. The lowest calculated mode is 188i cm⁻¹ at q = (1/2, 1/2, 1/2). It has 60% of its kinetic energy on N, 25% on Zr and 15% on Y. N moves furthest. So the crystal, as calculated, would distort at 0 K, unless zero-point motion prevents it. Heat can make such a structure stable, which harmonic phonons can't show.", "The remaining notes are on the crystal's structure and ground state.", "The ground state's bands, in r²SCAN, touch or overlap only slightly, and that functional can close a real gap."]}, "run_times": {"this_property": ["Our DFT code, r²SCAN single point, 78 runs: from 14 s (8 atoms, 960 k-points) to 98 s (16 atoms, 480 k-points) on 16 vCPUs, summing to 54 min.", "phonopy, phonon spectrum and thermal properties from given force constants (8 atoms): 1 s on 4 vCPUs (Intel Xeon).", "phonopy, phonon density of states from given force constants (8 atoms): 1 s on 4 vCPUs (Intel Xeon).", "Together these used 14 vCPU-hours."]}}